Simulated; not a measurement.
{"material": "amorphous Al₅₁Si₄₉ oxide", "nominal_atomic_percent": {"Al": 18.58, "O": 63.57, "Si": 17.85}, "how_its_cells_were_made": "The learned potential PET-MAD-S 1.6 cooled 6 melts of about 97 atoms (starting temperature 3500 to 4400 K) at 77 to 96 K/ps, with its pressure corrected to DFT's, to 45% of their starting temperature, and then to 300 K in a few ps. VASP, in r²SCAN+rVV10 without spin, then relaxed each glass's atoms and volume at 0 K. Springs kept the hot anions from pairing. So fast a quench leaves more disorder than a real glass has, and the composition may really crystallise or unmix.", "cell": "Number 4 of 6. One cell's values scatter about the glass's.", "atoms_in_the_cell": {"Al": 18, "O": 63, "Si": 18}, "structure": {"method": "A learned potential's quench, last relaxed in r²SCAN+rVV10 by our DFT code.", "cubic_cell_side_angstrom": 10.794, "positions_angstrom": {"Al": [[3.55, 10.44, 9.62], [4.42, 10.65, 6.44], [5.73, 1.62, 9.0], [7.22, 7.0, 7.93], [6.79, 2.36, 1.48], [8.09, 0.25, 3.42], [2.42, 3.69, 6.47], [9.26, 4.12, 2.92], [6.27, 10.62, 0.4], [9.52, 0.01, 0.55], [5.07, 5.97, 10.03], [4.0, 4.11, 2.15], [5.07, 1.27, 3.09], [2.45, 8.5, 7.85], [8.66, 5.83, 5.86], [7.35, 9.03, 5.45], [2.44, 1.98, 9.14], [1.44, 1.24, 6.04]], "O": [[9.28, 0.04, 2.24], [8.34, 10.55, 5.46], [7.97, 10.29, 10.61], [6.57, 0.7, 2.26], [8.92, 2.19, 6.35], [3.72, 5.59, 9.0], [6.61, 3.27, 5.77], [3.53, 10.02, 7.86], [0.0, 0.38, 6.41], [4.06, 3.48, 6.01], [4.49, 9.99, 0.3], [10.49, 4.2, 0.25], [1.94, 9.26, 3.58], [9.72, 1.66, 10.79], [4.66, 8.19, 2.87], [7.37, 9.29, 3.69], [4.09, 4.67, 0.44], [3.31, 7.95, 6.42], [8.76, 8.16, 1.78], [6.72, 5.7, 9.47], [2.24, 8.96, 9.62], [1.83, 0.51, 9.86], [5.32, 6.86, 5.06], [5.19, 1.28, 4.81], [5.24, 1.3, 7.17], [10.69, 3.2, 3.06], [2.91, 8.12, 1.29], [10.02, 6.73, 0.1], [8.59, 4.39, 4.68], [7.86, 5.29, 7.41], [1.66, 5.84, 10.67], [2.13, 3.49, 9.8], [2.58, 3.27, 2.73], [1.46, 2.87, 5.17], [10.31, 6.05, 6.11], [1.82, 5.18, 6.95], [4.44, 5.47, 3.06], [6.2, 10.6, 9.05], [10.67, 5.49, 8.67], [8.62, 0.15, 8.02], [2.08, 2.15, 7.42], [4.05, 1.38, 9.47], [10.36, 9.84, 10.08], [7.84, 7.44, 6.07], [6.36, 1.65, 10.75], [9.45, 5.76, 2.55], [8.27, 3.37, 1.45], [6.77, 6.82, 2.89], [8.48, 3.68, 9.55], [0.98, 7.65, 7.65], [5.03, 7.33, 0.19], [5.53, 7.22, 7.67], [3.72, 0.27, 2.83], [5.31, 2.88, 2.32], [1.3, 1.04, 3.61], [6.19, 3.26, 8.48], [1.18, 9.93, 1.17], [8.04, 2.01, 3.86], [0.5, 7.57, 2.27], [7.85, 8.46, 8.61], [5.6, 9.3, 6.0], [6.33, 9.04, 1.34], [2.83, 0.17, 5.44]], "Si": [[5.25, 2.45, 5.98], [9.28, 3.16, 0.06], [4.53, 8.48, 1.2], [7.31, 4.37, 8.7], [0.12, 5.56, 10.25], [5.21, 6.78, 3.45], [4.86, 7.74, 6.32], [2.84, 4.86, 10.13], [8.05, 2.9, 5.19], [9.22, 0.59, 6.6], [1.32, 2.7, 3.51], [0.58, 6.13, 7.31], [1.65, 8.66, 2.09], [7.29, 8.28, 2.38], [9.89, 7.02, 1.69], [7.74, 9.99, 9.01], [1.11, 9.91, 10.33], [2.49, 10.74, 3.79]]}}, "density": {"method": "The volume that VASP's r²SCAN+rVV10 gave after the learned potential's quench.", "known_error": "It was 4% from the measured density (root mean square) in 45 oxide glasses and dense films.", "g_per_cm3": 2.64}, "thermal_conductivity": {"method": "Calculated by the harmonic theory of Allen and Feldman, in r²SCAN+rVV10 without spin, by our plane-wave PAW DFT code. That relaxed the cell's atoms again at its volume, to 0.003 eV/Å, and found its force constants by perturbation theory, at 500 eV and Γ. They were interpolated to 4×4×4 wavevectors, with the long-ranged forces of the Born charges. A mode's diffusivity sums its couplings to the others by the heat flux, and we gave that sum's delta function a Gaussian's standard deviation of 1.5 meV, which is four spacings of the lower half of the modes. The modes have Bose–Einstein statistics, and the structure is frozen at every temperature. Anharmonicity, the long free paths of sound waves, any electrons' heat and a film's interfaces are left out.", "known_error": "It usually reads low, and it failed its check on films. For about 55 bulk oxide glasses at room temperature, it gave a median 0.8 of the measured value, and 0.65 to 1.1 for eight in ten. About a quarter of those were measured as diffusivities, which we multiplied by our own heat capacities. For 19 oxide and nitride films the median was 0.8 too, but that range was 0.5 to 1.6, and it predicted the changes between one laboratory's films no better than assuming none. In–Zn and In–Ga–Zn oxides read 0.45 to 0.75, and no oxide of Hf or Zr could be checked. Other temperatures are nearly unchecked, and the cold values can be much lower still, as Si₃N₄'s was at 100 K.", "at_300_k_w_per_m_k": 1.1, "along_x_y_and_z_at_300_k_w_per_m_k": [1.08, 1.14, 1.09], "by_temperature_w_per_m_k": {"100 K": 0.505, "150 K": 0.733, "200 K": 0.897, "250 K": 1.02, "300 K": 1.1, "400 K": 1.22, "500 K": 1.29, "600 K": 1.33}}, "dielectric_response": {"method": "Perturbation theory in r²SCAN+rVV10 by our DFT code, on a shifted 2×2×2 mesh, with the ions' part from the harmonic modes at Γ. One soft mode can dominate that part in a cell.", "known_error": "These weren't themselves checked against measurements. In 356 oxide cells both constants were a median 2% above those of a method in VASP, whose static constant erred by about 25% against measured oxides. That one was 1.6 to 1.8 times too high for five of nine films with much La or Zr, and only 0.4 to 0.6 of the four highest measured constants, those of Nb₂O₅, SrTa₂O₆, LaLuO₃ and a bismuth borate.", "electronic_dielectric_constant": 2.45, "static_dielectric_constant": 6.32, "mean_born_charges_e": {"Al": 2.75, "O": -1.69, "Si": 3.16}}, "run_times": ["r²SCAN+rVV10 relaxation, perturbation theory with a field and Allen–Feldman sums in our DFT code (99 atoms): 372 s on 16 vCPUs (AMD EPYC)."]}